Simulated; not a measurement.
{"formula": "Ca2HgO2Cl2", "space_group": "C2/m", "property": "band gap", "method": {"name": "HSE06, without phonons or spin–orbit coupling, but for the values that name the coupling", "program": "dft", "known_error": "In our tests on crystals other than halides to which it gave 4 to 6 eV, HSE06 missed 14 measured band gaps by 0.4 eV on average, nearly always too narrow, and 28 edges of absorption by as much, either way."}, "notes": ["The change that spin–orbit coupling makes to the gap is from HSE06 made self-consistent with it.", "Coordinates of k are in the reciprocal axes of the conventional cell."], "structure": {"cell": {"a": 12.668, "b": 3.777, "c": 6.739, "beta": 115.73}, "sites": [["Ca", "4i", 0.2344, 0, 0.771], ["Hg", "2a", 0, 0, 0], ["O", "4i", 0.1657, 0, 0.0345], ["Cl", "4i", 0.3842, 0, 0.5602]], "relaxed_in": "r²SCAN", "starting_structure": "a calculated one, made by putting other elements into a structure from the Materials Project or the Crystallography Open Database and relaxing it with the learned potential PET-OMat"}, "values": {"band_gap_eV": 4.94, "gap_type": "indirect", "valence_top_at": "zone-boundary point k = (1, 0, 0)", "conduction_bottom_at": "Γ", "least_direct_gap_eV": 5.1, "least_direct_gap_at": "Γ", "band_gap_with_spin_orbit_eV": 4.91, "least_direct_gap_with_spin_orbit_eV": 5.09}, "ground_state": {"method": "r²SCAN", "program": "dft", "energy_above_hull_meV_per_atom": 0, "band_gap_eV": 3.88, "band_gap_with_spin_orbit_eV": 3.83, "magnetic_order": "none"}, "run_times": {"this_property": ["HSE06 single point with band energies (7 atoms, 45 k-points, bands at 6 k-points): 12 s on 16 vCPUs (Intel Xeon).", "HSE06 single point (7 atoms, 36 k-points): 11 s on 16 vCPUs (Intel Xeon).", "HSE06+SOC single point (7 atoms, 36 k-points): 22 s on 16 vCPUs (AMD EPYC).", "Together these used 12 vCPU-minutes."]}}